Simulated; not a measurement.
{"film": "amorphous Ga₂O₃", "defect": "one added H", "method": "Plane-wave PAW DFT in VASP 6.6.1, with the potentials In_d, Ga_d_GW, Zn, O and H, at 450 eV, in a periodic amorphous cell of about 72 metal atoms, made self-consistent at the one k-point (¼, ¼, ¼). Each run begins with a rough one in PBEsol, which in a charged cell gives a BRMIX warning, as it starts from neutral atoms. Every run is a single point at a structure that r²SCAN relaxed in our DFT code, in a cell that a learned potential had quenched. A defect's structure is a minimum from a search about one site. It needn't be the lowest there, nor its charge the stable one. The cell has one defect for about 100 O, and a uniform background cancels any charge. Its O are matched to the perfect film's by the least movement, which also names any vacant site, and a distance from the defect is from the nearest of that site and its H. r²SCAN and LAK are meta-GGAs, and HSE06 is a screened hybrid. A quadrupole coupling, as NMR sees it, is C_Q = eQV_zz/h, where V_zz is the largest principal value in size of the electric field gradient at the nucleus, with the atoms at rest and no spin. η is that tensor's asymmetry, from 0 to 1, and near 1 the sign of C_Q means little. Q is 2.85783 for ²H, −25.58 for ¹⁷O, 772 for ¹¹⁵In, 107 for ⁷¹Ga and 122 for ⁶⁷Zn, in mb (Pyykkö, Mol. Phys. 116, 1328, 2018), the last good to 8%. The cores are frozen, so their polarisation is left out. The atoms described are any H, any hydroxyl's O, the nearest metal to any H on metal and, where electrons are trapped, the nearby metal or pair of metals whose spheres gain most s electrons in r²SCAN. Beside an H, those must also match the metals that hold the electrons in our DFT code. If that leaves no O or no metal, the most changed one is added, which is that within 4 Å whose 1s level the defect moves most, up or down. In, Ga and Zn count as bonded to O within 2.65, 2.35 and 2.5 Å, and to H within 2.45, 2.2 and 2.25, and H to O within 1.3.", "film's_making": "The film is modelled by 8 cubic, periodic and stoichiometric cells of 180 atoms, with no surface and no hydrogen of their own. A learned potential cooled each from a melt, at 10 K/ps from 1,900 to 700 K, at no pressure. r²SCAN relaxed the cells to zero pressure, though a cube keeps a shear stress of about 1 GPa, and aged them: it put a vacancy (neutral, and +2) or a proton at each O, or a hydride beside each metal atom, relaxed, undid that and relaxed again, and kept any form that was over 0.04 eV lower with no O–O or metal–metal bond. A wider search can still find lower ones. A sputtered or ALD film isn't made so, and its structure may differ.", "known_errors": "Against PySCF's r²SCAN with all electrons in 11 small molecules, the gradients at In, Ga and Zn were on average 10 to 12% too small with the usual potentials, and 2 to 4% with semicore ones, which free the next s and p shells. With either they were about 4% too small at O, and 3% too large at H. In four cells of amorphous InGaZnO₄, semicore potentials raised In's by 10%, Ga's by 9% and Zn's by 4%. No value here is corrected for that. In five defects' cells with the usual potentials, a cutoff of 600 eV or four k-points moved an element's in r²SCAN by under 1% on average. No larger cell was tried, and no second code has repeated a film.", "lab_check": "Against seven measured couplings of Zn, Ga and O in crystalline oxides and hydroxides, r²SCAN's median miss was 20%, which misses our bar of 15%, LAK's 20% and HSE06's 18%. r²SCAN's were 20 to 26% too small at three Ga, 43% at the one Zn, and up to 17% too large at three O. With semicore potentials, which we tried afterwards, its median miss was 18%. We found none at In or H, or in a film.", "series": "Quadrupole couplings: added H atoms in amorphous Ga₂O₃", "cell": {"name": "cell 1, site 107", "atoms_with_no_defect": "Ga72 O108", "side_Å": 12.95, "film's_density_g/cm³": 5.26}, "charge": "−1", "hydrogen_is": "a hydroxyl", "atoms_within_4_Å_of_the_defect_or_described_below,_by_their_numbers_in_this_cell,_xyz_in_Å": "H 180: 0.00 0.00 0.00; O 107: 0.80 -0.50 -0.37; Ga 9: -1.57 1.03 0.63; Ga 44: 0.66 -2.37 -0.29; Ga 41: 2.51 -0.11 0.41; O 156: 1.51 0.29 2.05; O 76: -0.92 -1.55 2.41; Ga 59: 0.86 -1.26 2.70; O 83: 1.66 -2.39 1.33; O 143: -1.05 -3.03 -0.03; O 96: 1.71 2.37 -1.72; O 175: 1.01 -2.48 -2.08; O 78: -1.09 3.11 1.15; O 103: 3.21 -0.47 -1.30; O 106: 3.02 1.71 0.56; O 99: -2.25 1.08 2.50; O 84: -2.90 2.04 -0.44; O 158: -0.09 -0.20 -3.59; Ga 2: 1.62 2.06 2.57; O 100: -2.10 -1.87 -2.48; Ga 15: -2.27 -2.52 1.65; Ga 22: -0.38 -1.97 -3.22; Ga 43: 2.90 1.02 -2.42", "about_this_form": ["Its H is bonded as at charge +1, and metals nearby trap the two further electrons. Except in Ga-rich films with no In, such forms nearly always lie over their site's form at +1 in HSE06, even with the Fermi level at the conduction edge."], "nuclei": [{"nucleus": "²H of atom 180", "is": "a hydroxyl's H", "neighbours_(and_how_many_O_each_metal_has)": "nearest O at 1.012 and 2.56 Å; its O has Ga at 1.88 Å (5 O), Ga at 1.92 Å (5 O)", "C_Q_MHz": {"r²SCAN": 0.189, "LAK": 0.187, "HSE06": 0.189}, "η": {"r²SCAN": 0.08, "LAK": 0.08, "HSE06": 0.08}}, {"nucleus": "¹⁷O of atom 107", "is": "a hydroxyl's O", "neighbours_(and_how_many_O_each_metal_has)": "Ga at 1.88 Å (5 O), Ga at 1.92 Å (5 O); H at 1.012 Å", "from_the_defect_Å": 1.01, "in_the_perfect_film": "Ga at 1.77 Å (4 O), Ga at 1.80 Å (4 O)", "moved_from_there_Å": 1.25, "in_the_perfect_film_in_r²SCAN": {"C_Q_MHz": -7.35, "η": 0.28}, "C_Q_MHz": {"r²SCAN": 5.91, "LAK": 5.72, "HSE06": 5.94}, "η": {"r²SCAN": 0.75, "LAK": 0.83, "HSE06": 0.72}}, {"nucleus": "⁷¹Ga of atom 9", "is": "a metal with a share of the trapped electrons", "neighbours": "O at 1.98, 1.99 and 2.20 Å; nearest metal Ga at 2.96 Å", "from_the_defect_Å": 1.98, "in_the_perfect_film": "O at 1.77, 1.87, 1.90 and 2.00 Å; nearest metal Ga at 2.91 Å", "moved_from_there_Å": 0.19, "s_electrons_gained_in_r²SCAN": 0.33, "in_the_perfect_film_in_r²SCAN": {"C_Q_MHz": 30.0, "η": 0.93}, "C_Q_MHz": {"r²SCAN": 32.9, "LAK": 33.4, "HSE06": 33.2}, "η": {"r²SCAN": 0.8, "LAK": 0.83, "HSE06": 0.83}}], "other_atoms_within_4_Å": {"columns": "the atom (and its neighbours), its distance from the defect in Å, C_Q in MHz in the perfect film in r²SCAN, the same here in r²SCAN, LAK and HSE06, and η here in r²SCAN", "rows": ["Ga 44 (5 O, was 4 O) 2.48 -12.4 20.5 20.5 21.1 0.54", "Ga 41 (5 O) 2.54 -23.9 19.6 19.6 20.0 0.37", "O 156 (Ga3) 2.56 4.87 5.39 5.06 5.58 0.66", "O 76 (Ga3) 3.01 -4.71 4.87 4.55 5.09 0.97", "Ga 59 (4 O, was 5 O) 3.10 21.7 21.2 21.6 21.8 0.25", "O 83 (Ga3, was Ga4) 3.20 -4.05 3.65 3.47 3.79 0.34", "O 143 (Ga4) 3.21 3.06 -3.39 -3.22 -3.53 0.49", "O 96 (Ga3) 3.39 5.77 5.74 5.31 5.97 0.21", "O 175 (Ga3) 3.39 5.51 5.63 5.31 5.78 0.20", "O 78 (Ga4) 3.49 -4.39 -3.05 -2.90 -3.15 0.93", "O 103 (Ga3) 3.50 5.69 5.22 4.89 5.37 0.33", "O 106 (Ga3, was Ga4) 3.52 -3.56 3.89 3.74 3.97 0.70", "O 99 (Ga3) 3.53 5.38 4.46 4.16 4.64 0.58", "O 84 (Ga3) 3.57 5.48 4.46 4.15 4.55 0.77", "O 158 (Ga3) 3.60 4.95 4.74 4.40 4.89 0.78", "Ga 2 (4 O, was 5 O) 3.68 17.4 19.1 19.1 19.6 0.34", "O 100 (Ga3) 3.75 6.06 6.11 5.69 6.31 0.22", "Ga 15 (5 O) 3.77 -17.9 -17.8 -17.9 -18.5 0.92", "Ga 22 (4 O) 3.79 -13.9 -17.1 -17.0 -17.7 0.34", "Ga 43 (4 O) 3.91 -20.2 -19.3 -19.3 -20.1 0.43"]}, "run_times": ["r²SCAN ground state, with core levels and field gradients, in VASP, 2 runs (180 to 181 atoms): 432 to 492 s each on 16 vCPUs (AMD EPYC).", "LAK ground state, with core levels and field gradients, in VASP (181 atoms): 722 s on 16 vCPUs (Intel Xeon).", "HSE06 ground state, with core levels and field gradients, in VASP (181 atoms): 3,471 s on 16 vCPUs (AMD EPYC)."]}